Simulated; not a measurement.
{"formula": "Ag12ZnSn3", "space_group": "P4/mmm", "property": "plasma frequency and Fermi velocity", "method": {"name": "r²SCAN", "program": "The DFT code and BoltzTraP2 26.3.1", "known_error": "In our tests on 28 metals, its plasma frequencies missed the measured ones by 13% in the median and were mostly too high, most of all in the magnets Fe and FeSn, at 1.7 and 2.6 times the measured."}, "notes": ["BoltzTraP2 interpolated the bands from 1224 irreducible k-points. The sums over the Fermi surface are at 300 K, without spin–orbit coupling. The plasma frequency is Drude's, unscreened. All electrons are taken to have one mean free path λ, which isn't calculated. Correlations that make electrons heavier are left out.", "The remaining notes are on the crystal's structure and ground state.", "r²SCAN puts grey tin, the reference for Sn, about 0.1 eV per atom too far below white tin, the metal (against the real difference in Mehl et al., arXiv:2010.07168). So a metal's formation energy can be about 0.1 eV too high for each Sn atom, as our fit to measured intermetallics also finds, with a wide scatter. That changes its energy above the hull only where elemental Sn is a competing phase."], "structure": {"cell": {"a": 4.227, "c": 16.352}, "sites": [["Ag", "1a", 0, 0, 0], ["Ag", "1b", 0, 0, 0.5], ["Ag", "2g", 0, 0, 0.2421], ["Ag", "4i", 0, 0.5, 0.1145], ["Ag", "4i", 0, 0.5, 0.3707], ["Zn", "1c", 0.5, 0.5, 0], ["Sn", "1d", 0.5, 0.5, 0.5], ["Sn", "2h", 0.5, 0.5, 0.243]], "relaxed_in": "r²SCAN", "starting_structure": "a calculated one from the Alexandria database"}, "values": {"plasma_frequency_eV": 6.88, "rms_fermi_velocity_1e5_m_per_s": 10.8, "resistivity_times_mean_free_path_1e-16_ohm_m2": 11.7, "lowest_plasma_frequency_eV": 6.57, "highest_plasma_frequency_eV": 7.03, "resistivity_times_mean_free_path_along_best_axis_1e-16_ohm_m2": 11.2, "resistivity_times_mean_free_path_along_worst_axis_1e-16_ohm_m2": 12.9}, "ground_state": {"method": "r²SCAN", "program": "dft", "energy_above_hull_meV_per_atom": 42, "magnetic_order": "none"}, "notes_on_the_results": {"notes": ["The plasma frequency is 7.03 eV in the ab plane and 6.57 along c, with a root mean square of 6.88. On their own k-mesh, these sums have 0.29 states per eV and atom at the Fermi level.", "The resistivity times λ is 11.2 × 10⁻¹⁶ Ω m² in the ab plane and 12.9 along c, with a harmonic mean of 11.7."]}, "run_times": {"this_property": ["r²SCAN single point with band energies, 11 runs (16 atoms, 243 k-points): from 18 s (bands at 40 k-points) to 1.9 min (bands at 320 k-points) on 16 vCPUs (Intel Xeon), summing to 9.5 min.", "BoltzTraP2, band interpolation and Boltzmann transport, 5 runs (16 atoms, 9 bands): from 8 s (40 irreducible k-points) to 32 s (1,224 irreducible k-points) on 4 vCPUs (AMD EPYC), summing to 85 s.", "Together these used 2.6 vCPU-hours."]}}